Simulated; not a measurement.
{"formula": "LiTl2SbO6", "space_group": "R3", "property": "refractive index and optical absorption", "method": {"name": "r²SCAN by independent particles, moved to HSE06's gap, without excitons, local fields, phonons or spin–orbit coupling", "program": "dft", "known_error": "In our tests on 54 crystals with direct gaps over 1.2 eV, it missed the refractive index measured below the gap by 3% on average, while Abbe numbers were about a quarter too high, and absorption near the edge was often only half the measured."}, "notes": ["If p, d or f levels of Tl and Sb form a band edge, spin–orbit coupling mixes them, which can brighten a weak or forbidden transition, though not one that parity forbids, and can shrink the spread between polarisations.", "The onsets share the error of HSE06's gap. In our tests on 31 oxides and halides of Zn, Cd, Ga, In, Ge, Sn or Sb, HSE06's gap was nearly always narrower than the measured one, by 0.55 eV on average.", "The remaining notes are on the crystal's structure and ground state.", "The gap in r²SCAN is typically 20 to 30% too narrow, by our tests."], "caution": "Some of these results are doubtful; see the notes after them.", "values": {"refractive_index_at_long_wavelengths": 2.18, "electronic_permittivity": 4.76, "refractive_index_at_589_nm": 2.33, "refractive_index_at_589_nm_by_polarisation": {"across c": 2.36, "along c": 2.25}, "birefringence_at_long_wavelengths": 0.114, "birefringence_at_589_nm": 0.115, "abbe_number": null, "onset_of_direct_absorption_at_1_per_μm_eV": 2.59, "onset_above_band_gap_eV": 0.61, "onset_of_direct_absorption_at_10_per_μm_eV": 3.14, "direct_absorption_at_589_nm_per_μm": 0.13, "efficiency_of_an_ideal_solar_cell_0.5_μm_thick_by_direct_absorption_percent": 11.0}, "structure": {"cell": {"a": 5.495, "c": 14.312}, "sites": [["Li", "3a", 0, 0, 0], ["Tl", "3a", 0, 0, 0.2307], ["Tl", "3a", 0, 0, 0.7342], ["Sb", "3a", 0, 0, 0.5156], ["O", "9b", 0.0301, 0.7311, 0.6044], ["O", "9b", 0.0518, 0.3373, 0.1106]], "relaxed_in": "r²SCAN", "starting_structure": "a calculated one from the Alexandria database"}, "ground_state": {"method": "r²SCAN", "program": "dft", "energy_above_hull_meV_per_atom": 29, "magnetic_order": "none"}, "notes_on_the_results": {"notes": ["Every transition is moved up by 0.86 eV, which makes the least direct gap 1.98 eV, as in HSE06. That is also its band gap.", "The transition across r²SCAN's least direct gap, at Γ, is weak: its Kane energy 2|p|²/m is 0.04 eV, as a mean over polarisations (0.05 across c and 0.00 along c). That is summed over the 2 transitions within about 0.03 eV of the lowest. The first transition at that point whose mean Kane energy is 1 eV or more lies 0.63 eV higher.", "Direct absorption that is under 1 per μm, but can still matter in a thick piece, begins at the least direct gap of 1.98 eV.", "Some polarisation reaches 1 per μm at 2.57 eV, and at 2.66 eV all of them do, a spread of 0.09 eV. By axis, it is first reached at 2.66 eV across c and 2.57 eV along c.", "Up to 9 eV, the mean ε₂, smoothed by 0.1 eV, has peaks of 4.6 at 5.1 eV, 3.4 at 6.1 eV and 3.0 at 6.8 eV.", "Light of 589 nm lies above the direct gap, so the index there is the real part of a complex one, which we haven't tested and which can change fast with the wavelength. The mean index rises by 0.1712 from 656 to 486 nm, for an Abbe number of 7.8, which doesn't count, since the crystal absorbs at or near those wavelengths.", "Sunlight (AM1.5G) offers 15.0 mA/cm² above the band gap of 1.98 eV, of which a film 500 nm thick on a mirror, with no reflection at its front, absorbs 7.2. With only the radiative loss of a perfect absorber with that gap, a film's efficiency would be 11.0%."]}, "run_times": {"this_property": ["HSE06 single point with band energies (10 atoms, 5×5×5 k-mesh, bands at 3 k-points): 28 s on 16 vCPUs (Intel Xeon).", "r²SCAN single point with independent-particle optics (10 atoms, 5×5×5 k-mesh, 69 bands, k·p interpolation between the k-points): 38 s on 4 vCPUs (Intel Xeon).", "r²SCAN single point with independent-particle optics (10 atoms, 5×5×5 k-mesh, 1 k-point for the optics, 14 empty bands): 14 s on 4 vCPUs (Intel Xeon).", "Together these used 11 vCPU-minutes."]}}